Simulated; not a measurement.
{"formula": "Cs2CeTe3O12", "space_group": "R-3m", "property": "electric field gradients and quadrupole couplings", "method": {"name": "r²SCAN", "program": "dft", "known_error": "In our tests on 74 crystals, 83 quadrupole couplings of various elements lay typically 10% from the measured ones, and within 25% four times in five, though small ones can be far off."}, "notes": ["The gradients are for atoms at rest. Vzz is the tensor's principal value of largest size. A coupling is the size of eQVzz/h, for the isotope's tabulated quadrupole moment Q (Stone, IAEA, INDC(NDS)-0833, 2021). A site's number counts its element's sites in the structure's order.", "Spin–orbit coupling is left out, which can move the gradients at and beside Ce and Te. In our tests it moved some heavy elements' by next to nothing, and Bi's in Bi₂Se₃ by over half.", "The remaining notes are on the crystal's structure and ground state.", "The gap in r²SCAN is typically 20 to 30% too narrow, by our tests."], "values": {"sites": {"Cs": {"Vzz_1e21_V_per_m2": -2.53, "asymmetry": 0.0, "isotope": "133Cs", "quadrupole_coupling_size_MHz": 0.21, "highest_NQR_line_MHz": 0.045}, "Ce": {"Vzz_1e21_V_per_m2": -20.9, "asymmetry": 0.0}, "Te": {"Vzz_1e21_V_per_m2": -19.0, "asymmetry": 0.32}, "O1": {"Vzz_1e21_V_per_m2": 14.5, "asymmetry": 0.54, "Vzz_axis": "at right angles to c", "isotope": "17O", "quadrupole_coupling_size_MHz": 8.99, "highest_NQR_line_MHz": 2.57}, "O2": {"Vzz_1e21_V_per_m2": 12.7, "asymmetry": 0.05, "Vzz_axis": "towards a neighbouring Te", "isotope": "17O", "quadrupole_coupling_size_MHz": 7.86, "highest_NQR_line_MHz": 2.36}}}, "structure": {"cell": {"a": 7.288, "c": 19.26}, "sites": [["Cs", "6c", 0, 0, 0.3808], ["Ce", "3a", 0, 0, 0], ["Te", "9d", 0.5, 0, 0.5], ["O", "18h", 0.1311, 0.8689, 0.1837], ["O", "18h", 0.1387, 0.8613, 0.9292]], "relaxed_in": "r²SCAN", "starting_structure": "a guess, made by putting other elements into another crystal's structure, and relaxing or resizing it with learned potentials"}, "ground_state": {"method": "r²SCAN", "program": "dft", "energy_above_hull_meV_per_atom": 0, "magnetic_order": "none"}, "notes_on_the_results": {"notes": ["By Löwdin's projections, O1's p orbital along the axis of Vzz holds 1.45 electrons, and the two across it 1.81 each on average; O2's p orbital along the axis of Vzz holds 1.44 electrons, and the two across it 1.76 each on average. These counts move charge from anions to cations, so they compare only between sites with like neighbours, and to about 0.03 electron. In our tests such counts followed large changes of a gradient, but not always those of about 10%."]}, "run_times": {"this_property": ["r²SCAN single point with electric field gradients (18 atoms, 5×5×5 k-mesh): 35 s on 4 vCPUs (Intel Xeon).", "r²SCAN single point (18 atoms, 5×5×5 k-mesh): 21 s on 4 vCPUs (AMD EPYC).", "Together these used 3.7 vCPU-minutes."]}}